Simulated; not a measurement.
{"formula": "VCo2Pt8", "space_group": "C2/m", "property": "electric field gradients and quadrupole couplings", "method": {"name": "r²SCAN", "program": "dft", "known_error": "These runs use the DFT code's usual PAW data, as the ground state did."}, "notes": ["The gradients are for atoms at rest. Vzz is the tensor's principal value of largest size. A coupling is the size of eQVzz/h, for the isotope's tabulated quadrupole moment Q (Stone, IAEA, INDC(NDS)-0833, 2021). A site's number counts its element's sites in the structure's order.", "Spin–orbit coupling is left out, which can move the gradients at and beside Pt. In our tests it moved some heavy elements' by next to nothing, and Bi's in Bi₂Se₃ by over half.", "The gradients are those of the magnetic state, whose order, uneven filling of the orbitals or slight distortion can give a site a gradient or an asymmetry that the structure's symmetry forbids. Where it makes a site's atoms differ, the largest is given. An NQR line leaves out the hyperfine field of that order, which would split it.", "The remaining notes are on the crystal's structure and ground state.", "r²SCAN puts the magnetic metals Cr, Fe and Co too low in energy beside many of their compounds, so one that has been made can seem unstable, most of all where that element is among its competing phases.", "r²SCAN can give a metal moments that are too large, or that the real one lacks, and can choose the wrong order."], "caution": "Some of these results are doubtful; see the notes after them.", "structure": {"cell": {"a": 13.937, "b": 3.876, "c": 6.123, "beta": 105.89}, "sites": [["V", "2a", 0, 0, 0], ["Co", "4i", 0.2751, 0, 0.372], ["Pt", "4i", 0.0972, 0, 0.4506], ["Pt", "4i", 0.1823, 0, 0.9165], ["Pt", "4i", 0.363, 0, 0.8145], ["Pt", "4i", 0.4528, 0, 0.2713]], "relaxed_in": "r²SCAN", "starting_structure": "a calculated one from the Alexandria database"}, "values": {"sites": {"V": {"Vzz_1e21_V_per_m2": -0.69, "asymmetry": 0.98, "isotope": "51V", "quadrupole_coupling_size_MHz": 0.863, "highest_NQR_line_MHz": 0.166}, "Co": {"Vzz_1e21_V_per_m2": -1.85, "asymmetry": 0.6, "isotope": "59Co", "quadrupole_coupling_size_MHz": 18.7, "highest_NQR_line_MHz": 3.87}, "Pt1": {"Vzz_1e21_V_per_m2": 4.85, "asymmetry": 0.19, "Vzz_axis": "at 47° to its shortest bond (to Co)"}, "Pt2": {"Vzz_1e21_V_per_m2": 4.11, "asymmetry": 0.12, "Vzz_axis": "at 83° to its shortest bond (to Pt)"}, "Pt3": {"Vzz_1e21_V_per_m2": -8.64, "asymmetry": 0.62, "Vzz_axis": "at 44° to its shortest bond (to Co)"}, "Pt4": {"Vzz_1e21_V_per_m2": -5.32, "asymmetry": 0.32, "Vzz_axis": "at 45° to its shortest bond (to Co)"}}}, "ground_state": {"method": "r²SCAN", "program": "dft", "energy_above_hull_meV_per_atom": 45, "magnetic_order": "ferrimagnetic"}, "notes_on_the_results": {"notes": ["By Löwdin's projections in the DFT code, Pt1's d orbitals hold 9.00 electrons, and dxy + dx²−y² − (dxz + dyz)/2 − dz² is −0.02, with z along the axis of Vzz; Pt3's d orbitals hold 8.97 electrons, and dxy + dx²−y² − (dxz + dyz)/2 − dz² is +0.03, with z along the axis of Vzz; Pt4's d orbitals hold 8.98 electrons, and dxy + dx²−y² − (dxz + dyz)/2 − dz² is −0.01, with z along the axis of Vzz. These counts move charge from anions to cations, so they compare only between sites with like neighbours, and to about 0.03 electron. A positive imbalance makes Vzz more positive, but uneven p orbitals, which aren't counted, often outweigh it.", "The gradient at Pt1, Pt2, Pt3 and Pt4 is what is left of large parts that cancel.", "At V and Co, a coarser mesh of k-points may change the gradient by up to a quarter, or by 0.04 × 10²¹ V/m² where it is small.", "We haven't compared a gradient at Pt1, Pt2, Pt3 and Pt4 with measurement, so the known error doesn't cover it.", "Where the asymmetry is near 1, Vzz's sign and axis say little."]}, "run_times": {"this_property": ["r²SCAN single point with electric field gradients (11 atoms, 1,280 k-points, spin-polarised): 1.9 min on 16 vCPUs (Intel Xeon).", "r²SCAN single point with electric field gradients on a coarser k-mesh as a check (11 atoms, 600 k-points, spin-polarised): 2.2 min on 16 vCPUs (Intel Xeon).", "r²SCAN single point (11 atoms, 600 k-points, spin-polarised): 75 s on 16 vCPUs (AMD EPYC).", "Together these used 84 vCPU-minutes."]}}